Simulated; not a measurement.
{"formula": "Ca3Rh2P2", "space_group": "Pbcm", "property": "orbital make-up of the electronic states", "method": {"name": "r²SCAN, with Löwdin's projections of the states", "program": "our DFT code", "known_error": "In our tests on 61 crystals, our DFT code and VASP agreed within 0.05 eV on a centre and 1 point on a share nine times in ten, but another choice of orbitals often changes a share by 10 to 60% of itself, and typically moves a centre by 0.1 eV, or by 0.3 for an early metal's d and 0.7 for a metal's p."}, "notes": ["Our DFT code projects the states on free atoms' orbitals, made orthogonal by Löwdin's method, and our own script averages over energy, so counts and shares are approximate.", "A shell's centre is the mean energy of the middle 80% of its filled states, over all its element's atoms, and its marks are the means around their 10% and 90% points. Its count includes its share of the bonds, so a formally empty shell has one too.", "Energies are from the Fermi level, and states are counted down to −12 eV, or −17 for P 3p. A shell may have gaps between its marks, so its centre is a mean and needn't be a level. Weight in a distant band can pull a mark far out, and the centre too.", "Densities of states are of both spins, and are converged to about 5%, except beside narrow peaks and in dips. Those at the Fermi level are averaged over about 0.1 eV, so beside a steep edge they take in its tail.", "The rest of the states lies in shells that aren't named, such as most elements' outer s, or in no orbital, as between the atoms. Most metals' empty p shells aren't projected on, so their neighbours' counts and shares take in part of that weight.", "The empty d shell of Ca is projected on for the shares, and not for the counts.", "The d shell of Ca is wide enough to take in part of the neighbours' states, so its weight at the Fermi level can be too high."], "values": {"filled_shells": {"Rh 4d": {"electrons_per_atom": 8.7, "centre_eV": -2.79, "lower_mark_eV": -5.0, "upper_mark_eV": -1.3}, "P 3p": {"electrons_per_atom": 4.3, "centre_eV": -3.77, "lower_mark_eV": -5.6, "upper_mark_eV": -1.2}}, "states_at_the_fermi_level_per_eV_per_atom": 0.22, "mean_states_per_eV_per_atom_in_ranges_from_the_fermi_level": {"−1.5 to 0 eV": 0.41, "−0.3 to 0 eV": 0.26, "0 to 0.3 eV": 0.27, "0 to 1.5 eV": 0.51}, "shares_at_the_fermi_level_percent": {"Rh 4d": 30, "Ca 3d": 28, "P 3p": 22, "the rest": 20}, "states_at_the_fermi_level_per_eV_per_atom_of_its_element": {"Ca 3d": 0.14, "Rh 4d": 0.22, "P 3p": 0.16}}, "structure": {"cell": {"a": 5.536, "b": 7.746, "c": 12.935}, "sites": [["Ca", "4d", 0.134, 0.2404, 0.25], ["Ca", "8e", 0.3724, 0.6188, 0.6058], ["Rh", "8e", 0.1329, 0.5198, 0.0858], ["P", "4c", 0.0826, 0.25, 0], ["P", "4d", 0.345, 0.5908, 0.25]], "relaxed_in": "r²SCAN", "starting_structure": "a calculated one from the Alexandria database"}, "ground_state": {"method": "r²SCAN", "program": "our DFT code", "energy_above_hull_meV_per_atom": 0, "magnetic_order": "none"}, "notes_on_the_results": {"notes": ["Within 1.5 eV of the Fermi level the density of states, per eV and atom and averaged over about 0.1 eV, is highest (0.94) at the lower end of that range. Within 1.5 eV of the Fermi level it is lowest (0.15) at −0.55 eV."]}, "run_times": {"this_property": ["Our DFT code, r²SCAN single point with density of states, 2 runs (28 atoms, 105 k-points, 540-point k-mesh for the density of states): 97 s to 2.2 min each on 16 vCPUs (Intel Xeon).", "Of these, the runs added for the analysis of the shells (methods run: r²SCAN) used 26 vCPU-minutes.", "Of these, the runs added for the analysis of the Fermi level (methods run: r²SCAN) used 36 vCPU-minutes.", "A calculation may also rest on runs that weren't added for it."]}}